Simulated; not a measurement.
{"reaction": "[Hf(C₂H₃O₂)(OH)₅]²⁻ + C₂H₄O₂ ⇌ [Hf(C₂H₃O₂)₂(OH)₄]²⁻ + H₂O", "what": "Exchange of hydroxide, oxide or water for C₂H₄O₂, to give Hf(IV) with 2 × acetate, at a net charge of −2", "ligand": {"name": "acetate", "as_a_neutral_molecule": "C₂H₄O₂", "SMILES_without_its_movable_protons,_and_with_its_donors_numbered": "[O-:1]C(C)=[O:2]"}, "about": "An equilibrium in water at 25 °C and infinite dilution, of the sort that decides what wet etches, cleans and polishes dissolve and keep in solution. A complex here has one central atom, and is given in its lowest form found, with whatever number of bound waters that has. Ions and ligands are crossed to fill series, so many of these species would really precipitate, polymerise or react further, or form too slowly to be seen, and none of that is considered.", "series": ["Exchange of hydroxide, oxide or water for C₂H₄O₂, to give M(IV) with 2 × acetate, at a net charge of −2", "Exchange of hydroxide, oxide or water for L, with a charge of 0, to give Hf(IV) with 2 × L, at a net charge of −2", "Exchange of hydroxide, oxide or water for C₂H₄O₂, to give Hf(IV) with n × acetate, at a net charge of −2", "Exchange of hydroxide, oxide or water for C₂H₄O₂, to give Hf(IV) with 2 × acetate, at a net charge of q"], "method": {"solvent": "There are two models of the water, both inside a continuum. The fuller one gives each solute 12 explicit outer waters, beyond any that are bound to its centre. The other has no outer waters. The continuum has no hydrogen bonds, and hydrates small or highly charged ions too weakly, so without outer waters a reaction that neutralises charge is often too favourable by many powers of ten.", "structures": "The learned potential OrbMol-v2, with a cheap continuum and corrections from DFT, searched the number of bound waters, the donors, the protons' places, the shape and the conformation. The lowest forms were then relaxed in B3LYP-D4 by PySCF, in C-PCM water with SMD's radii, with def2-SVP on H to F, def2-TZVP on heavier atoms (less the main groups' f functions), and diffuse functions on N, chalcogens and halogens. They were ranked by their free energy in ωB97M-V, the main method, less 8 kJ/mol for each bound water, which is our estimate of its gain from outer waters. The lowest was given outer waters, as were any close second and any likely form with one or two more bound waters, which may last only among outer ones. The lowest of those was then taken, by that method and the potential's vibrations, or by DFT's own where those were in doubt. It's used in every method. The model with no outer waters uses the form from which that cluster was begun, which needn't be its own lowest. Except under its clusters, a species is described below as it is with no outer waters.", "outer_waters": "The learned potential searched about 250 arrangements of the outer waters on that form, and B3LYP-D4 relaxed the whole of the likeliest cluster in which the solute keeps its protons and ligands. Its vibrations are from one-sided differences of DFT's forces, less the potential's estimate of their anharmonic error. A solute X has the chemical potential of X(H₂O)₁₂, less that of (H₂O)₁₂ at a twelfth of the liquid's concentration. One minimum so stands for the liquid's many arrangements. Bound waters may come off as it relaxes, which leaves more than 12 outer ones, and those further ones are subtracted at water's own chemical potential. The solute's conformation isn't searched again among the waters, so it may keep an inner hydrogen bond that they would really open. A free ligand, or an ion with only water's ligands, usually has the mean of two or three independent searches. Any CCSD(T) value with outer waters is ωB97M-V's, plus what CCSD(T) changes in the reaction without them, in which each proton is for this counted as H₃O⁺ less H₂O. There is none if a species has another form among the waters.", "free_energies": "All methods share the terms for nuclear motion: a rigid rotor with B3LYP-D4's unscaled harmonic vibrations, from differences of its forces, with Grimme's free-rotor entropy for modes under about 100 cm⁻¹. Small imaginary wavenumbers, which waters' nearly free turns often give, count as real. The terms include the spin's multiplicity and the symmetry number, which for a complex and its clusters is that of its donors on the nearest ideal polyhedron, halved if it's chiral and its ligand isn't. A linear complex has the whole molecule's, if that is larger. Other forms, conformers and orbital degeneracy aren't counted. Solutes are at 1 mol/L, and water is the pure liquid.", "stand_ins": "So it searched again, with a closed-shell element standing in for the centre, for the forms and outer waters of [Hf(C₂H₃O₂)(OH)₅]²⁻, and for the forms and outer waters of [Hf(C₂H₃O₂)₂(OH)₄]²⁻. DFT relaxed both results with the real element, and the second was taken if it was clearly lower or a new form.", "energies": "Final energies are single points by PySCF, in the def2-TZVPD basis with density fitting, in SMD's continuum of water at 25 °C, with SMD18's radii for Br and I and at least 2 Å for each metal. Elements past Kr have def2's scalar-relativistic core potentials, and there is no other relativity, no spin–orbit coupling and no counterpoise correction. The second continuum is C-PCM, with 1.2 times the van der Waals radii (1.32 Å for H, and at least 2.4 Å for metals) and no surface tensions. The values in a vacuum are on the same structures. There most ions with two or more negative charges don't bind their last electrons, which only the basis holds in. CCSD(T) is a composite estimate of its basis limit in a vacuum, with ωB97M-V's solvation energy added: Hartree–Fock in quadruple zeta, MP2's correlation extrapolated from triple and quadruple zeta (both by PySCF), and Psi4's DLPNO-CCSD(T) less its local MP2 in triple zeta, with its normal cut-offs, but for a tight one on pairs and looser ones on triples. The bases are jun-cc-pV(n+d)Z for H, B to F and Al to Cl, cc-pwCVnZ for the d block, and aug-cc-pwCVnZ less its highest diffuse shell for the heavier p block, with core potentials from Cu on. The d block's outer cores and the heavier p block's d shells are correlated, and other cores are frozen. On 14 small reactions of ours, the local approximation was 0.014 eV (0.6% of their mean size) from canonical CCSD(T) on average, and at most 0.04 eV (3%), and bound every complex a little too weakly.", "water": "With outer waters, a water molecule's chemical potential is the step from (H₂O)₁₂ to (H₂O)₁₃, by the means of about 16 searches of each. Without them, it's that of one molecule in the continuum, at 55.34 mol/L.", "properties": "Charges, spins and Wiberg's bond orders are of ωB97M-V's orbitals in SMD, in intrinsic atomic orbitals that are built on the free atoms' Hartree–Fock orbitals. The frontier levels are that calculation's too, where the lowest empty one is often a diffuse state, and the dipole is about the centre of mass.", "tests": "Of 464 species that were searched again with twice the starts, 13 came out over 14 kJ/mol lower with outer waters, which is 2.5 powers of ten in a constant, and 13 as much higher. The largest fall was 25 kJ/mol. Of 925 searches of outer waters on ions that had several, 1 ended over 25 kJ/mol above their middle one, or the lower of two. Such a stray is left out, but wouldn't be noticed in a complex with a ligand, which nearly always has only one. In 189 reactions with no outer waters, ωB97M-V/def2-QZVPPD was 2.9 kJ/mol from the main method on average (4.2% of their free energies' mean size). In 189 reactions with no outer waters, ωB97M-V by Psi4 was 0.9 kJ/mol from the main method on average (1.3% of their free energies' mean size).", "runs": "The runs below include those on rival forms, whose warnings needn't apply to the forms that are used."}, "results": [{"model": "with 12 outer waters", "equation": "[Hf(C₂H₃O₂)(OH)₅]²⁻ + C₂H₄O₂ ⇌ [Hf(C₂H₃O₂)₂(OH)₄]²⁻ + H₂O", "known_error": "We found too few measured constants of this sort to check it. As a rough guide, this is the check of our binding constants. Against 553 binding constants that were measured, or follow from measured constants, ωB97M-V's values with 12 outer waters were 2.5 powers of ten off on average (50% of their mean size), with a mean error of +1.8.", "scatter": "Independent searches of one solute's outer waters scatter by about 6 kJ/mol, which here is a standard deviation of about 1.5 in the value.", "log₁₀ K of exchange": {"ωB97M-V": 4.8, "PBE0-D3(BJ)": 4.1, "r²SCAN-D4": 3.8, "CCSD(T)": 4.7}, "agreement": "The 4 methods agree in sign, and span 1.0, or 21% of ωB97M-V's value. They share the structures and the model of the water, whose errors aren't in that spread."}, {"model": "with no outer waters", "equation": "[Hf(C₂H₃O₂)(OH)₅]²⁻ + C₂H₄O₂ ⇌ [Hf(C₂H₃O₂)₂(OH)₄]²⁻ + H₂O", "known_error": "We found too few measured constants of this sort to check it. As a rough guide, this is the check of our binding constants. Against 553 binding constants that were measured, or follow from measured constants, ωB97M-V's values with no outer waters were 9.3 powers of ten off on average (185% of their mean size), with a mean error of +9.3.", "log₁₀ K of exchange": {"ωB97M-V": 5.3, "PBE0-D3(BJ)": 5.5, "r²SCAN-D4": 5.2, "LC-ωPBE-D3(BJ)": 5.6, "CCSD(T)": 5.1}, "agreement": "The 5 methods agree in sign, and span 0.5, or 9% of ωB97M-V's value. They share the structures and the model of the water, whose errors aren't in that spread.", "in_another_continuum": {"ωB97M-V in C-PCM": 5.8}}], "free_energy's_parts_kJ_per_mol": {"ωB97M-V energy in a vacuum": -108.7, "ωB97M-V SMD solvation": 60.8, "B3LYP-D4 nuclear motion, with spin and symmetry": 17.7, "total with no outer waters": -30.2, "ωB97M-V change to the model with outer waters": 2.7, "total with 12 outer waters": -27.5}, "species": [{"species": "[Hf(C₂H₃O₂)(OH)₅]²⁻", "spin": "singlet", "coordination_number": 7, "shape": "distorted pentagonal bipyramidal", "opposite_each_other": ["OH and OH", "OH and OH", "OH and carboxyl O of C₂H₃O₂", "OH and carboxyl O of C₂H₃O₂"], "bonds_to_the_centre": [{"donor": "carboxyl O of C₂H₃O₂", "B3LYP-D4_lengths_Å": [2.414, 2.425], "ωB97M-V_bond_orders": [0.26, 0.26]}, {"donor": "OH", "B3LYP-D4_lengths_Å": [2.102, 2.103, 2.107, 2.113, 2.125], "ωB97M-V_bond_orders": [0.64, 0.64, 0.67, 0.65, 0.61]}], "ωB97M-V_charges_e": {"Hf": 1.62, "C₂H₃O₂": -0.65, "OH, on average": -0.59}, "most_positive_proton": {"on": "O", "ωB97M-V_charge_e": 0.374, "B3LYP-D4_bond_length_Å": 0.966}, "ωB97M-V_levels_eV": {"highest filled": -9.858, "lowest empty": 0.929}, "ωB97M-V_dipole_D": 8.19, "ωB97M-V_SMD_solvation_energy_kJ_per_mol": -907.5, "CCSD_T1_diagnostic": 0.0166, "B3LYP-D4_zero_point_energy_kJ_per_mol": 293.4, "symmetry_number": 2, "searched": {"relaxations by the learned potential": 704, "constitutions ranked by DFT": 46, "forms that DFT began to relax": 14}, "other_forms": [{"form": "[Hf(C₂H₃O₂)(OH)₅]²⁻", "spin": "singlet", "shape": "octahedral", "donors": {"carboxyl O of C₂H₃O₂": 1, "OH": 5}, "free_energy_above_it_with_no_outer_waters_kJ_per_mol": {"ωB97M-V": -2.3, "PBE0-D3(BJ)": -8.1, "r²SCAN-D4": -1.1, "LC-ωPBE-D3(BJ)": -5.7}}, {"form": "[Hf(C₂H₃O₂)(OH)₅(H₂O)]²⁻", "spin": "singlet", "shape": "pentagonal bipyramidal", "donors": {"carboxyl O of C₂H₃O₂": 1, "OH": 5, "H₂O": 1}, "free_energy_above_it_with_no_outer_waters_kJ_per_mol": {"ωB97M-V": 26.8, "PBE0-D3(BJ)": 24.1, "r²SCAN-D4": 20.8, "LC-ωPBE-D3(BJ)": 29.5}}], "forms_compared_with_outer_waters": {"about": "Each is from its own search, and as DFT left it. Their free energies are by ωB97M-V and the learned potential's vibrations, and are unsure by about 10 kJ/mol. ", "forms": [{"form": "[Hf(C₂H₃O₂)(OH)₅]²⁻", "spin": "singlet", "shape": "pentagonal bipyramidal", "donors": {"carboxyl O of C₂H₃O₂": 2, "OH": 5}, "free_energy_kJ_per_mol": 0}, {"form": "[Hf(C₂H₃O₂)(OH)₅]²⁻", "spin": "singlet", "shape": "octahedral", "donors": {"carboxyl O of C₂H₃O₂": 1, "OH": 5}, "free_energy_kJ_per_mol": 34}]}, "its_clusters_with_outer_waters": [{"hydrogen_bonds_given_to_the_outer_waters": 2, "hydrogen_bonds_taken_from_them": 11, "ωB97M-V_charge_on_them_e": -0.87, "B3LYP-D4_bonds_to_the_centre_Å": {"carboxyl O of C₂H₃O₂": [2.344, 2.383], "OH": [2.109, 2.112, 2.125, 2.126, 2.128]}, "ωB97M-V_chemical_potential_less_that_with_no_outer_waters_kJ_per_mol": -55.2}]}, {"species": "C₂H₄O₂", "spin": "singlet", "the_ligands'_movable_protons_are_on": {"carboxyl O": 1}, "most_positive_proton": {"on": "O", "ωB97M-V_charge_e": 0.427, "B3LYP-D4_bond_length_Å": 0.976}, "ωB97M-V_most_negative_donor's_charge_e": -0.61, "ωB97M-V_levels_eV": {"highest filled": -10.77, "lowest empty": 0.988}, "ωB97M-V_dipole_D": 2.73, "ωB97M-V_SMD_solvation_energy_kJ_per_mol": -27.4, "CCSD_T1_diagnostic": 0.0145, "B3LYP-D4_zero_point_energy_kJ_per_mol": 159.4, "symmetry_number": 1, "searched": {"relaxations by the learned potential": 132, "constitutions ranked by DFT": 1, "forms that DFT began to relax": 3}, "its_clusters_with_outer_waters": [{"hydrogen_bonds_given_to_the_outer_waters": 1, "hydrogen_bonds_taken_from_them": 2, "ωB97M-V_charge_on_them_e": 0.03, "ωB97M-V_chemical_potential_less_that_with_no_outer_waters_kJ_per_mol": 9.3}, {"hydrogen_bonds_given_to_the_outer_waters": 1, "hydrogen_bonds_taken_from_them": 3, "ωB97M-V_charge_on_them_e": -0.03, "ωB97M-V_chemical_potential_less_that_with_no_outer_waters_kJ_per_mol": 13.1}, {"hydrogen_bonds_given_to_the_outer_waters": 1, "hydrogen_bonds_taken_from_them": 2, "ωB97M-V_charge_on_them_e": 0.03, "ωB97M-V_chemical_potential_less_that_with_no_outer_waters_kJ_per_mol": 9.5}]}, {"species": "[Hf(C₂H₃O₂)₂(OH)₄]²⁻", "spin": "singlet", "coordination_number": 7, "shape": "distorted pentagonal bipyramidal", "opposite_each_other": ["OH and OH", "OH and carboxyl O of C₂H₃O₂", "OH and carboxyl O of C₂H₃O₂", "OH and carboxyl O of C₂H₃O₂"], "bonds_to_the_centre": [{"donor": "carboxyl O of C₂H₃O₂", "B3LYP-D4_lengths_Å": [2.226, 2.393, 2.426], "ωB97M-V_bond_orders": [0.42, 0.28, 0.26]}, {"donor": "OH", "B3LYP-D4_lengths_Å": [2.077, 2.079, 2.083, 2.086], "ωB97M-V_bond_orders": [0.68, 0.69, 0.71, 0.68]}], "ωB97M-V_charges_e": {"Hf": 1.63, "C₂H₃O₂, on average": -0.68, "OH, on average": -0.57}, "most_positive_proton": {"on": "O", "ωB97M-V_charge_e": 0.378, "B3LYP-D4_bond_length_Å": 0.966}, "ωB97M-V_levels_eV": {"highest filled": -9.858, "lowest empty": 0.928}, "ωB97M-V_dipole_D": 10.15, "ωB97M-V_SMD_solvation_energy_kJ_per_mol": -843.2, "CCSD_T1_diagnostic": 0.0165, "B3LYP-D4_zero_point_energy_kJ_per_mol": 394.0, "symmetry_number": 1, "searched": {"relaxations by the learned potential": 440, "constitutions ranked by DFT": 30, "forms that DFT began to relax": 19}, "other_forms": [{"form": "[Hf(C₂H₃O₂)₂(OH)₄]²⁻", "spin": "singlet", "shape": "octahedral", "donors": {"carboxyl O of C₂H₃O₂": 2, "OH": 4}, "free_energy_above_it_with_no_outer_waters_kJ_per_mol": {"ωB97M-V": -3.7, "PBE0-D3(BJ)": -12.3, "r²SCAN-D4": -6.8, "LC-ωPBE-D3(BJ)": -6.2}}], "B3LYP-D4_harmonic_wavenumbers_cm⁻¹": "34 41 44 61 77 100 109 118 132 152 159 166 170 184 190 206 211 221 224 269 287 305 342 425 436 443 470 473 486 508 545 607 618 618 631 659 688 948 967 1014 1024 1046 1047 1341 1348 1398 1413 1420 1423 1437 1500 1546 1583 3043 3047 3127 3131 3159 3165 3823 3826 3843 3847", "B3LYP-D4_atoms_Å": "Hf 0.000 0.000 0.000; O -0.896 -1.518 -1.359; C -0.852 -2.060 -2.521; C 0.347 -1.757 -3.399; O -1.743 -2.835 -2.929; H 0.543 -0.676 -3.423; H 1.237 -2.239 -2.962; H 0.199 -2.138 -4.418; O 0.070 -2.121 1.174; C 0.600 -1.613 2.207; C 0.895 -2.449 3.421; O 0.848 -0.366 2.207; H 0.961 -3.514 3.163; H 0.069 -2.313 4.139; H 1.821 -2.111 3.908; O 1.880 -0.633 -0.618; O -0.601 1.165 -1.619; O -1.838 0.100 0.967; O 0.740 1.862 0.581; H 1.165 1.843 1.450; H -0.372 2.098 -1.514; H -2.167 -0.600 1.545; H 2.032 -1.556 -0.859", "forms_compared_with_outer_waters": {"about": "Each is from its own search, and as DFT left it. Their free energies are by ωB97M-V and the learned potential's vibrations, and are unsure by about 10 kJ/mol. ", "forms": [{"form": "[Hf(C₂H₃O₂)₂(OH)₄]²⁻", "spin": "singlet", "shape": "pentagonal bipyramidal", "donors": {"carboxyl O of C₂H₃O₂": 3, "OH": 4}, "free_energy_kJ_per_mol": 0}, {"form": "[Hf(C₂H₃O₂)₂(OH)₄]²⁻", "spin": "singlet", "shape": "octahedral", "donors": {"carboxyl O of C₂H₃O₂": 2, "OH": 4}, "free_energy_kJ_per_mol": 2}]}, "its_clusters_with_outer_waters": [{"hydrogen_bonds_given_to_the_outer_waters": 3, "hydrogen_bonds_taken_from_them": 12, "ωB97M-V_charge_on_them_e": -0.71, "B3LYP-D4_bonds_to_the_centre_Å": {"carboxyl O of C₂H₃O₂": [2.172, 2.381, 2.394], "OH": [2.079, 2.081, 2.105, 2.108]}, "ωB97M-V_chemical_potential_less_that_with_no_outer_waters_kJ_per_mol": -51.0}], "the_first_cluster's_B3LYP-D4_atoms_Å": "Hf 0.000 0.000 0.000; O -0.819 -1.277 -1.554; C -0.802 -1.995 -2.606; C 0.071 -1.548 -3.754; O -1.485 -3.046 -2.698; H -0.211 -0.527 -4.053; H 1.116 -1.506 -3.413; H -0.013 -2.226 -4.612; O -0.038 -2.208 0.926; C 0.474 -1.854 2.030; C 0.747 -2.846 3.117; O 0.717 -0.615 2.186; H -0.161 -2.926 3.737; H 1.573 -2.508 3.757; H 0.961 -3.837 2.694; O 1.874 -0.652 -0.627; O -0.456 1.409 -1.497; O -1.888 0.041 0.869; O 0.773 1.766 0.855; H 1.095 1.649 1.760; H -0.483 2.329 -1.196; H -2.277 -0.754 1.286; H 2.017 -1.580 -0.905; O 2.073 1.249 -2.697; H 1.128 1.433 -2.490; H 2.230 0.492 -2.087; O 3.244 0.306 3.019; H 2.342 -0.040 2.855; H 3.609 0.413 2.109; O -0.760 3.877 0.400; H -0.121 3.150 0.654; H -0.334 4.705 0.665; O 2.821 2.940 -0.530; H 2.677 2.503 -1.396; H 2.069 2.583 0.009; O -3.703 -2.721 -0.988; H -3.833 -1.746 -1.091; H -2.907 -2.912 -1.535; O 2.263 -3.366 -1.458; H 2.235 -3.334 -2.426; H 1.428 -3.825 -1.200; O -2.486 1.078 -3.177; H -1.698 1.228 -2.575; H -2.772 1.963 -3.445; O -0.153 -4.478 -0.566; H -0.172 -3.745 0.092; H -0.737 -4.157 -1.281; O -3.131 -2.411 1.700; H -3.997 -2.292 2.116; H -3.334 -2.608 0.751; O -3.907 0.042 -1.018; H -3.184 0.122 -0.347; H -3.506 0.411 -1.838; O -2.868 2.467 1.666; H -2.206 3.075 1.275; H -2.536 1.569 1.409; O 4.081 0.524 0.367; H 3.868 1.447 0.115; H 3.301 0.023 0.001"}], "run_times": ["a search by a learned potential (OrbMol-v2, with a cheap continuum), with single points and forces by B3LYP-D4 in C-PCM water in PySCF, 2 runs (21 to 24 atoms): 377 to 414 s each on 8 vCPUs (AMD EPYC, Intel Xeon).", "relaxation of the likeliest forms by B3LYP-D4 in C-PCM water, in PySCF, 4 runs (18 to 26 atoms): 485 to 995 s each on 8 vCPUs (AMD EPYC).", "a search by a learned potential (OrbMol-v2, with a cheap continuum and a closed-shell stand-in for the centre), with single points and forces by B3LYP-D4 in C-PCM water in PySCF, 2 runs (21 to 24 atoms): 440 to 545 s each on 8 vCPUs (AMD EPYC).", "a search by a learned potential (OrbMol-v2, with a cheap continuum), with single points by B3LYP-D4 in C-PCM water in PySCF, 2 runs (3 to 8 atoms): 18 to 58 s each on 8 vCPUs (AMD EPYC).", "relaxation of the likeliest forms by B3LYP-D4 in C-PCM water, in PySCF, 2 runs (3 to 8 atoms): 17 to 38 s each on 4 vCPUs (AMD EPYC).", "vibrations by B3LYP-D4 in C-PCM water, in PySCF, 2 runs (3 to 8 atoms): 5 to 56 s each on 4 vCPUs (AMD EPYC).", "def2-TZVPD single points in PySCF, in four functionals in SMD water, and in ωB97M-V also in C-PCM and a vacuum, 14 runs (3 to 23 atoms): 11 to 884 s each on 4 vCPUs (AMD EPYC, Intel Xeon).", "vibrations by B3LYP-D4 in C-PCM water, in PySCF, 5 runs (18 to 23 atoms): 280 to 790 s each on 16 vCPUs (AMD EPYC, Intel Xeon).", "a search for forms with more bound waters by a learned potential (OrbMol-v2, with a cheap continuum), with single points by B3LYP-D4 in C-PCM water in PySCF, 2 runs (24 to 29 atoms): 104 to 183 s each on 8 vCPUs (AMD EPYC, Intel Xeon).", "a search of outer waters by a learned potential (OrbMol-v2, with a cheap continuum), 7 runs (44 to 59 atoms): 580 to 1,430 s each on 32 vCPUs (AMD EPYC).", "relaxation with outer waters by B3LYP-D4 in C-PCM water, in PySCF, 11 runs (44 to 59 atoms): 288 to 1,883 s each on 16 vCPUs (AMD EPYC, Intel Xeon).", "a search of outer waters by a learned potential (OrbMol-v2, with a cheap continuum), with a closed-shell stand-in for the centre, 4 runs (54 to 59 atoms): 1,228 to 1,864 s each on 32 vCPUs (AMD EPYC).", "def2-TZVPD single points in PySCF, in three functionals in SMD water, 4 runs (54 to 59 atoms): 766 to 1,175 s each on 32 vCPUs (AMD EPYC, Intel Xeon).", "vibrations with outer waters by B3LYP-D4 in C-PCM water, in PySCF, 8 runs (44 to 59 atoms): 1,165 to 2,908 s each on 32 vCPUs (AMD EPYC, Intel Xeon).", "def2-TZVPD single points in PySCF, in three functionals in SMD water, 3 runs (44 atoms): 1,020 to 1,484 s each on 8 vCPUs (AMD EPYC, Intel Xeon).", "a search by a learned potential (OrbMol-v2, with a cheap continuum), with single points and forces by B3LYP-D4 in C-PCM water in PySCF (29 atoms): 360 s on 16 vCPUs (Intel Xeon).", "a search by a learned potential (OrbMol-v2, with a cheap continuum and a closed-shell stand-in for the centre), with single points and forces by B3LYP-D4 in C-PCM water in PySCF (29 atoms): 766 s on 16 vCPUs (AMD EPYC)."]}